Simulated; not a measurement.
{"formula": "MnGa2Br6Cl2", "space_group": "C2/m", "property": "refractive index and optical absorption", "method": {"name": "r²SCAN+U+rVV10 by independent particles, moved to HSE06's gap, without excitons, local fields, phonons or spin–orbit coupling", "program": "dft", "known_error": "We have no test on magnets, and in our tests on 54 other crystals with direct gaps over 1.2 eV, it missed the refractive index measured below the gap by 3% on average."}, "notes": ["In a magnet one shift for all transitions is crude, and those within an ion's own shell, which colour many such crystals, are missing. Local fields would lower the index and the absorption most for light polarised perpendicular to its chains.", "The onsets share the error of HSE06's gap. We have no test on such salts of divalent manganese, and in our tests on ten ionic halides without moments, to which it gave 4 to 6 eV, HSE06 was 1.1 to 2.6 eV narrower than the measured band gap.", "The remaining notes are on the crystal's structure and ground state.", "In our tests on five chlorides and bromides, the gap in r²SCAN with a U was up to 1.5 eV too narrow.", "r²SCAN+U+rVV10 can choose the wrong magnetic order, or give one to a crystal that really has none."], "structure": {"cell": {"a": 12.182, "b": 8.9, "c": 6.09, "beta": 96.43}, "sites": [["Mn", "2a", 0, 0, 0], ["Ga", "4i", 0.1989, 0, 0.6393], ["Br", "4i", 0.3835, 0, 0.7519], ["Br", "8j", 0.1017, 0.2056, 0.7689], ["Cl", "4i", 0.1781, 0, 0.2723]], "relaxed_in": "r²SCAN+U+rVV10 (U = 1.7 eV on Mn)", "starting_structure": "a calculated one from the Open Quantum Materials Database"}, "values": {"refractive_index_at_long_wavelengths": 1.85, "electronic_permittivity": 3.41, "refractive_index_at_589_nm": 1.89, "refractive_index_at_589_nm_by_polarisation": {"nearly perpendicular to the ab plane": 1.86, "along b": 1.87, "at 9° from a": 1.93}, "birefringence_at_long_wavelengths": 0.064, "birefringence_at_589_nm": 0.07, "abbe_number": 29, "onset_of_direct_absorption_at_1_per_μm_eV": 4.53, "onset_above_band_gap_eV": 0.29, "onset_of_direct_absorption_at_10_per_μm_eV": 4.96, "direct_absorption_at_589_nm_per_μm": 0, "efficiency_of_an_ideal_solar_cell_0.5_μm_thick_by_direct_absorption_percent": 0.0}, "ground_state": {"method": "r²SCAN+U+rVV10", "program": "dft", "energy_above_hull_meV_per_atom": 0, "magnetic_order": "antiferromagnetic"}, "notes_on_the_results": {"notes": ["Every transition is moved up by 0.76 eV, which makes the least direct gap 4.23 eV, as in HSE06. That is also its band gap.", "The transition across r²SCAN+U+rVV10's least direct gap is forbidden or nearly so: its Kane energy 2|p|²/m is under 0.01 eV. The first transition at that point whose mean Kane energy is 1 eV or more lies 0.25 eV higher.", "Some polarisation reaches 1 per μm at 4.49 eV, and at 4.73 eV all of them do, a spread of 0.25 eV. The first polarisation lies along b and the last at 13° from a, 90° apart.", "Up to 11 eV, the mean ε₂, smoothed by 0.1 eV, has peaks of 4.6 at 8.4 eV and 4.6 at 9.9 eV."]}, "run_times": {"this_property": ["HSE06 single point with band energies (22 atoms, 12 k-points, bands at 4 k-points, spin-polarised): 71 s on 32 vCPUs (Intel Xeon).", "r²SCAN+U+rVV10 single point with independent-particle optics (22 atoms, 72 k-points, 222 bands, k·p interpolation between the k-points, spin-polarised): 95 s on 16 vCPUs (AMD EPYC).", "r²SCAN+U+rVV10 single point with independent-particle optics (22 atoms, 72 k-points, 1 k-point for the optics, 58 empty bands, spin-polarised): 40 s on 16 vCPUs (AMD EPYC).", "Together these used 74 vCPU-minutes."]}}